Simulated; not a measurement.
{"formula": "Ho(OH)3", "space_group": "P6_3/m", "property": "Seebeck coefficient against doping and temperature", "of": {"carriers": "holes"}, "method": {"name": "Boltzmann equation at a constant relaxation time, on r²SCAN's bands with spin–orbit coupling", "program": "VASP 6.6.1 and BoltzTraP2 26.3.1", "known_error": "In our only tests with gaps over 1 eV in r²SCAN, on three oxides and TiCoSb, whose gaps reach 2.2 eV, it fell short of all 14 measured coefficients, typically by a third."}, "notes": ["The bands are VASP's, with its own PAW files, since our DFT code can't give spin–orbit coupling with the PAW files that we made to hold 4f in the core. So their gap without the coupling can differ from the ground state's.", "BoltzTraP2 interpolated the bands from 72 k-points that symmetry leaves distinct, and misses further points near the edges by about 1 meV.", "Each mass is that of one parabolic band with as many holes and the same conductivity or Seebeck coefficient.", "The values without an axis are for grains of all orientations side by side.", "While one sign of carrier conducts, the coefficient depends on how the relaxation time changes with energy, and not on its length. The second set of values has scattering in proportion to the density of states, which in doped crystals missed measurements by more, nearly always falling short, and sometimes had the wrong sign.", "Doping only moves the Fermi level in the static crystal's bands, which is crude at 10²¹ per cm³. Phonon drag and polarons are left out, and whether the crystal can be so doped or so heated isn't calculated.", "The remaining notes are on the crystal's structure and ground state.", "Ho is calculated as trivalent, with its 4f electrons held in the core, so their moment and levels are left out. Its PAW file is pslibrary's, regenerated with an added f projector that was set by agreement with VASP.", "The gap in r²SCAN is usually too narrow, but the 4f levels that are left out, above all Pr's and Tb's, can really lie inside a wide gap, and make the real one narrower still."], "caution": "Some of these results are doubtful; see the notes after them.", "values": {"net_doping_per_cm3": [1e+18, 1e+19, 1e+20, 1e+21], "seebeck_coefficient_microvolt_per_K": {"300 K": [530, 333, 154, 58], "600 K": [639, 442, 252, 116], "900 K": [715, 517, 324, 159]}, "seebeck_coefficient_with_scattering_by_density_of_states_microvolt_per_K": {"300 K": [469, 274, 99, -2], "600 K": [561, 363, 172, 25], "900 K": [624, 426, 231, 65]}, "seebeck_coefficient_by_axis_microvolt_per_K": {"a": {"300 K": [539, 343, 165, 74], "600 K": [661, 464, 274, 131], "900 K": [734, 536, 342, 169]}, "c": {"300 K": [524, 328, 146, 43], "600 K": [624, 426, 236, 100], "900 K": [699, 501, 308, 149]}}, "conductivity_over_relaxation_time_1e18_per_ohm_m_s": {"300 K": [0.023, 0.23, 2.1, 14], "600 K": [0.018, 0.18, 1.7, 13], "900 K": [0.014, 0.14, 1.4, 11]}, "conductivity_over_relaxation_time_by_axis_1e18_per_ohm_m_s": {"a": {"300 K": [0.013, 0.12, 1.2, 10], "600 K": [0.011, 0.11, 1.1, 9.6], "900 K": [0.0096, 0.096, 0.95, 8.4]}, "c": {"300 K": [0.044, 0.43, 3.9, 21], "600 K": [0.032, 0.32, 3.0, 19], "900 K": [0.023, 0.23, 2.2, 16]}}, "fermi_level_below_the_valence_band_top_eV": {"300 K": [-0.1, -0.03, 0.04, 0.2], "600 K": [-0.26, -0.14, -0.01, 0.17], "900 K": [-0.45, -0.27, -0.09, 0.13]}, "conductivity_mass_in_electron_masses": {"300 K": [1.2, 1.2, 1.3, 2.0], "600 K": [1.6, 1.6, 1.6, 2.2], "900 K": [2.0, 2.0, 2.1, 2.5]}, "seebeck_mass_in_electron_masses": {"300 K": [1.3, 1.3, 1.4, 2.0], "600 K": [1.5, 1.6, 1.6, 2.2], "900 K": [1.9, 1.9, 1.9, 2.2]}, "highest_power_factor_over_relaxation_time_1e10_W_per_m_K2_s": {"300 K": 5.0, "600 K": 17, "900 K": 28}, "doping_at_that_power_factor_per_cm3": {"300 K": 1e+20, "600 K": 1e+21, "900 K": 1e+21}, "seebeck_coefficient_at_that_power_factor_microvolt_per_K": {"300 K": 138, "600 K": 116, "900 K": 159}, "gap_of_these_bands_eV": 4.33}, "structure": {"cell": {"a": 6.231, "c": 3.501}, "sites": [["Ho", "2c", "1/3", "2/3", 0.25], ["O", "6h", 0.396, 0.0842, 0.25], ["H", "6h", 0.2764, 0.1389, 0.25]], "relaxed_in": "r²SCAN", "starting_structure": "a measured one from the Crystallography Open Database"}, "ground_state": {"method": "r²SCAN", "program": "our DFT code", "energy_above_hull_meV_per_atom": 0, "magnetic_order_without_4f_moments": "none"}, "notes_on_the_results": {"notes": ["The bands have a gap of 4.33 eV, against a gap of 4.34 eV without spin–orbit coupling. The 4f electrons of Ho are held in the core. That leaves out their moments, which would scatter the carriers, and their levels, which may lie in the gap and trap them.", "Within 0.3 eV of their top, the valence bands have maxima at Γ (one valley).", "The highest power factor is sought among the dopings of 10¹⁷ to 10²¹ per cm³ that give the coefficient the carriers' own sign, and leave the Fermi level within 0.5 eV of the gap. At 600 and 900 K it is still rising at one of those limits.", "The remaining notes are on the crystal's structure and ground state.", "Learned potentials relaxed some other structures of this formula and put them higher, and DFT didn't calculate them, so one may still be lower."]}, "run_times": {"this_property": ["VASP, r²SCAN single point, 2 runs (14 atoms): 32 s (54 k-points, light settings) and 65 s (225 k-points) on 4 vCPUs (Intel Xeon).", "VASP, r²SCAN single point with band energies (14 atoms, 112 k-points, bands at 94 k-points): 3.1 min on 4 vCPUs (Intel Xeon).", "VASP, r²SCAN+SOC single point with band energies, 2 runs (14 atoms, 112 k-points): 5.3 min (bands at 48 k-points) and 5.7 min (bands at 44 k-points) on 16 vCPUs.", "BoltzTraP2, band interpolation and Boltzmann transport (14 atoms, 5 bands, 72 irreducible k-points): 5 s on 4 vCPUs (Intel Xeon).", "BoltzTraP2, band interpolation and search for valleys (14 atoms, 5 bands, 72 irreducible k-points): 2 s on 4 vCPUs (Intel Xeon).", "Together these used 3.3 vCPU-hours."]}}